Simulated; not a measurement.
{"formula": "Rb3K2InI6", "space_group": "C2/m", "property": "electric field gradients and quadrupole couplings", "method": {"name": "r²SCAN+rVV10", "program": "dft", "known_error": "In our tests on 74 crystals, 83 quadrupole couplings of various elements lay typically 10% from the measured ones, and within 25% four times in five, though small ones can be far off."}, "notes": ["The gradients are for atoms at rest. Vzz is the tensor's principal value of largest size. A coupling is the size of eQVzz/h, for the isotope's tabulated quadrupole moment Q (Stone, IAEA, INDC(NDS)-0833, 2021). A site's number counts its element's sites in the structure's order.", "Spin–orbit coupling is left out, which can move the gradients at and beside In and I. In our tests it moved some heavy elements' by next to nothing, and Bi's in Bi₂Se₃ by over half.", "The remaining notes are on the crystal's structure and ground state.", "The gap of a halide in r²SCAN+rVV10 is typically 25 to 35% too narrow, by our tests."], "structure": {"cell": {"a": 22.001, "b": 5.043, "c": 10.109, "beta": 103.22}, "sites": [["Rb", "2a", 0, 0, 0], ["Rb", "4i", 0.3341, 0, 0.6653], ["K", "4i", 0.3334, 0, 0.1662], ["In", "2c", 0, 0, 0.5], ["I", "4i", 0.1637, 0, 0.591], ["I", "4i", 0.1693, 0, 0.0777], ["I", "4i", 0.4969, 0, 0.2576]], "relaxed_in": "r²SCAN+rVV10", "starting_structure": "a calculated one from the Alexandria database"}, "values": {"sites": {"Rb1": {"Vzz_1e21_V_per_m2": -0.63, "asymmetry": 0.57, "isotope": "87Rb", "quadrupole_coupling_size_MHz": 2.02, "highest_NQR_line_MHz": 1.06}, "Rb2": {"Vzz_1e21_V_per_m2": -0.61, "asymmetry": 0.23, "isotope": "87Rb", "quadrupole_coupling_size_MHz": 1.97, "highest_NQR_line_MHz": 0.993}, "K": {"Vzz_1e21_V_per_m2": 0.22, "asymmetry": 0.14, "isotope": "39K", "quadrupole_coupling_size_MHz": 0.326, "highest_NQR_line_MHz": 0.164}, "In": {"Vzz_1e21_V_per_m2": 0.42, "asymmetry": 0.1, "isotope": "115In", "quadrupole_coupling_size_MHz": 7.9, "highest_NQR_line_MHz": 1.32}, "I1": {"Vzz_1e21_V_per_m2": 4.73, "asymmetry": 0.0, "Vzz_axis": "along its bonds to In and Rb", "isotope": "127I", "quadrupole_coupling_size_MHz": 78.6, "highest_NQR_line_MHz": 23.6}, "I2": {"Vzz_1e21_V_per_m2": -0.078, "asymmetry": 0.33, "Vzz_axis": "at 56° to its shortest bond (to K)", "isotope": "127I", "quadrupole_coupling_size_MHz": 1.3, "highest_NQR_line_MHz": 0.382}, "I3": {"Vzz_1e21_V_per_m2": -4.66, "asymmetry": 0.09, "Vzz_axis": "along its bonds to K and Rb", "isotope": "127I", "quadrupole_coupling_size_MHz": 77.6, "highest_NQR_line_MHz": 23.2}}}, "ground_state": {"method": "r²SCAN+rVV10", "program": "dft", "energy_above_hull_meV_per_atom": 16, "magnetic_order": "none"}, "notes_on_the_results": {"notes": ["By Löwdin's projections, I1's p orbital along the axis of Vzz holds 1.84 electrons, and the two across it 1.91 each on average; I2's p orbital along the axis of Vzz holds 1.92 electrons, and the two across it 1.92 each on average; I3's p orbital along the axis of Vzz holds 1.91 electrons, and the two across it 1.83 each on average. These counts move charge from anions to cations, so they compare only between sites with like neighbours, and to about 0.03 electron. In our tests an imbalance of under 0.2 electron followed the gradient poorly."]}, "run_times": {"this_property": ["r²SCAN+rVV10 single point with electric field gradients (12 atoms, 80 k-points): 14 s on 16 vCPUs (Intel Xeon).", "r²SCAN+rVV10 single point (12 atoms, 80 k-points): 19 s on 16 vCPUs (Intel Xeon).", "Together these used 8.8 vCPU-minutes."]}}